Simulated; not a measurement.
{"formula": "Lu2Co(SO4)2(TeO3)2", "space_group": "P-1", "property": "electronic permittivity and Born charges", "method": {"name": "HSE06 perturbation theory, with the ions held, on the structure from r²SCAN+U (U = 2.3 eV on Co), in its magnetic order", "program": "dft", "known_error": "In our tests of HSE06 on 15 magnetic insulators, beside four in which it gave no value or didn't finish, the electronic permittivity was typically 6% from the measured one, and no crystal's mean error was much over 10%, except in two compounds of Eu, whose values were 20 and 51% too high."}, "notes": ["The indices and the reflectance, at normal incidence, hold well below the gap and above the vibrations, and the polarisability is by Clausius and Mossotti's relation. A single permittivity is a mean over directions, and the single index and the reflectance follow from the mean electronic permittivity. The principal indices are listed lowest first, and the birefringence is their spread.", "Tensors have x along a and y in the plane of a and b, and a Born tensor is that of the atom at its site's listed position, with a row for each direction of the field. An element's sites are numbered in the structure's order.", "The structure's stability wasn't tested in HSE06.", "The values leave out spin–orbit coupling.", "The remaining notes are on the crystal's structure and ground state.", "In our tests on oxides, the gap in r²SCAN with a U missed measured ones by 0.5 eV on average, and was about as often too wide as too narrow.", "r²SCAN+U can choose the wrong magnetic order, or give one to a crystal that really has none."], "caution": "The crystal's structure or ground state is in some doubt; see the notes after the results.", "values": {"electronic_permittivity": 3.07, "refractive_index": 1.75, "principal_refractive_indices": [1.685, 1.772, 1.799], "birefringence": 0.115, "reflectance_below_the_gap": 0.075, "electronic_polarisability_Å3_per_formula_unit": 29.0, "electronic_permittivity_tensor": [[3.22, 0, -0.04], [0, 3.0, 0.15], [-0.04, 0.15, 2.99]], "born_charges_e": [{"site": "Lu", "mean": 4.03, "tensor": [[4.23, 0.08, 0.24], [0.07, 3.92, -0.21], [-0.12, 0.44, 3.93]]}, {"site": "Co", "mean": 2.21, "tensor": [[2.53, -0.2, -0.2], [0.14, 2.08, 0.28], [-0.05, -0.23, 2.03]]}, {"site": "Te", "mean": 3.32, "tensor": [[3.87, -0.05, -0.2], [-0.22, 2.97, 0.79], [-0.13, 0.74, 3.11]]}, {"site": "S", "mean": 4.02, "tensor": [[3.98, 0.14, -0.02], [0.27, 4.27, -0.38], [0.2, -0.65, 3.81]]}, {"site": "O1", "mean": -1.68, "tensor": [[-1.23, 0.04, -0.18], [0.06, -1.64, 0.86], [-0.26, 0.87, -2.15]]}, {"site": "O2", "mean": -1.92, "tensor": [[-2.91, 0.97, -0.8], [0.49, -1.12, 0.07], [-0.31, -0.06, -1.73]]}, {"site": "O3", "mean": -1.8, "tensor": [[-2.21, -0.89, 0.51], [-1.0, -1.9, 0.29], [0.54, 0.29, -1.28]]}, {"site": "O4", "mean": -1.65, "tensor": [[-1.02, -0.13, -0.11], [-0.24, -2.43, -0.66], [-0.15, -0.61, -1.5]]}, {"site": "O5", "mean": -1.7, "tensor": [[-2.29, 0.72, -0.47], [0.74, -1.46, 0.31], [-0.44, 0.34, -1.35]]}, {"site": "O6", "mean": -1.96, "tensor": [[-1.6, -0.14, 0.79], [0.22, -2.03, -1.03], [0.77, -0.6, -2.25]]}, {"site": "O7", "mean": -1.76, "tensor": [[-2.09, -0.64, 0.33], [-0.46, -1.61, -0.2], [-0.07, -0.63, -1.59]]}]}, "structure": {"cell": {"a": 5.41, "b": 8.063, "c": 8.006, "alpha": 112.52, "beta": 107, "gamma": 96.84}, "sites": [["Lu", "2i", 0.3363, 0.2677, 0.4703], ["Co", "1a", 0, 0, 0], ["Te", "2i", 0.3684, 0.7317, 0.8492], ["S", "2i", 0.0865, 0.7853, 0.2765], ["O", "2i", 0.037, 0.2179, 0.9159], ["O", "2i", 0.052, 0.7984, 0.7609], ["O", "2i", 0.1227, 0.3115, 0.6833], ["O", "2i", 0.2075, 0.9775, 0.4299], ["O", "2i", 0.2997, 0.6856, 0.2745], ["O", "2i", 0.3697, 0.5707, 0.6063], ["O", "2i", 0.4014, 0.083, 0.166]], "relaxed_in": "r²SCAN+U (U = 2.3 eV on Co)", "starting_structure": "a calculated one from the Materials Project"}, "ground_state": {"method": "r²SCAN+U", "program": "dft", "energy_above_hull_meV_per_atom": 0, "magnetic_order": "ferromagnetic", "kind_of_order_is_decided_in_this_method": false}, "notes_on_the_results": {"notes": ["The remaining notes are on the crystal's structure and ground state.", "The magnetic order is undecided, since the lowest states are too close to rank with confidence.", "The gap depends on the order: in r²SCAN+U and on the same k-points, another state, with opposed spins and no net moment, has a gap that is 0.11 eV wider."]}, "run_times": {"this_property": ["HSE06 single point (21 atoms, 12 k-points, spin-polarised): 4.8 min on 16 vCPUs (AMD EPYC).", "HSE06 DFPT permittivity and Born charges with their ground state (21 atoms, 12 k-points, further k-points of its own for the field's response, spin-polarised): 9.6 min on 32 vCPUs (Intel Xeon).", "Together these used 6.4 vCPU-hours."]}}